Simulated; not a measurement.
{"material": "amorphous Sn₅₄Zn₃₁Zr₈In₇ oxide", "family": "amorphous oxide semiconductors", "design": {"base": "Sn", "second": "In", "second_percent": 7, "third": "Zr", "third_percent": 8, "fourth": "Zn", "fourth_percent": 31}, "nominal_atomic_percent": {"In": 2.64, "O": 62.34, "Sn": 20.34, "Zn": 11.68, "Zr": 3.01}, "method": "One cell of this glass, which learned potentials quenched from the melt and DFT then relaxed. One cell's values scatter about the glass's. Springs kept the hot anions from pairing. So fast a quench leaves more disorder than a real glass has, and the composition may really crystallise or unmix. VASP then calculated the cells in r²SCAN+rVV10 at one k-point, without spin. A cell counts as relaxed if no force is over 0.15 eV/Å. A learned potential proposes how the ions follow a strain or a field, and directions in which it slides are pinned. That can leave one cell's modulus a fifth too high. The moduli are Voigt's averages, an upper bound. Neighbours are counted within 1.32 times the cation's usual distance to its three nearest anions, and their means are over the cations. The mean bond length averages each kind of bond's median. The formation energy is from the elements' crystals and molecules, whose runs had their own cutoff and k-meshes, with no correction. The electrons' responses are plain r²SCAN's. ε∞ is from our DFT code, by perturbation theory on a 3×3×3 mesh, with the cells as VASP had relaxed them. The ions' part of κ is VASP's, with Born charges from a finite field at one k-point. The spectrum is VASP's, of independent electrons on a 3×3×3 mesh, with the empty bands raised by HSE06's shift. Tauc's line is fitted where α is 30,000 to 200,000 per cm, and no gap is given where it ends well below the cells' lowest transitions. The index is at 633 nm, from our DFT code's ε∞, with that spectrum's dispersion.", "check_against_measurements": {"summary": "Against measurements on dense films and bulk glasses of oxides and oxynitrides, this method's mean error, and its root-mean-square error in a change, were: density 1% low and 5% (45 cases); Young's modulus 18% low and 21% (29 cases); index 1% high and 3% (34 cases); dielectric constant κ 3% low and 37% (76 cases); Tauc gap 13% low and 23% (31 cases, and 1 with no value). Over amorphous materials of all sorts, they were 1% high and 2% for 50 bond lengths, and 1% high and 13% for 53 coordination numbers. No formation energy or thermal conductivity was compared. Those cases had ε∞ from VASP's finite field at one k-point, so the index and κ with our DFT code's ε∞ haven't been compared with measurements.", "properties": {"density": {"bar": "met", "least_change_taken_as_resolved": "12%"}, "Young's modulus": {"bar": "missed, with an error in a change of 21% (23% among films), against a bar of 11% and 64% for predicting no change", "least_change_taken_as_resolved": "26%"}, "refractive index": {"bar": "missed, with an error in a change of 4.1% among films, against a bar of 3.5% and 19% for predicting no change", "least_change_taken_as_resolved": "7%"}, "dielectric constant κ": {"bar": "missed, with an error in a change of 37% (45% among films), against a bar of 15% and 90% for predicting no change", "least_change_taken_as_resolved": "57%"}, "mean bond length": {"bar": "missed, with an error in a change of 2.7% among films, against a bar of 2% and 22% for predicting no change", "least_change_taken_as_resolved": "4%"}, "mean coordination number": {"bar": "missed, with an error in a change of 13% (15% among films), against a bar of 10% and 69% for predicting no change", "least_change_taken_as_resolved": "17%"}}}, "atoms_in_the_cell": {"In": 2, "O": 61, "Sn": 20, "Zn": 12, "Zr": 3}, "density_g_per_cm3": 6.128, "youngs_modulus_gpa": 100.759, "mean_coordination": 5.378, "mean_bond_length_angstrom": 2.054, "formation_energy_ev_per_atom": -1.868, "static_dielectric_constant": 16.377, "refractive_index": 2.089, "bulk_modulus_gpa": 100.54, "shear_modulus_gpa": 37.795, "electronic_dielectric_constant": 4.177, "hse06_gap_between_levels_at_gamma_ev": 2.679, "failures": [], "structure_from_the_learned_potential": {"cubic_cell_side_angstrom": 10.799, "positions_angstrom": {"In": [[2.875, 4.387, 7.658], [9.871, 3.772, 6.152]], "O": [[8.916, 10.172, 1.354], [2.181, 7.032, 2.272], [0.477, 10.339, 4.191], [0.539, 7.918, 4.77], [9.386, 1.268, 9.812], [2.971, 3.514, 5.828], [9.883, 9.238, 9.743], [8.704, 8.938, 4.74], [2.73, 6.138, 4.815], [8.16, 3.822, 3.714], [1.06, 7.478, 10.402], [9.099, 6.346, 9.305], [7.881, 6.619, 3.409], [3.333, 0.22, 5.031], [10.737, 3.863, 9.99], [6.538, 9.628, 9.901], [9.428, 5.586, 1.147], [3.018, 5.527, 10.472], [10.572, 7.995, 2.215], [6.107, 7.368, 5.66], [4.869, 3.459, 0.603], [6.301, 3.87, 5.804], [8.728, 5.524, 6.035], [5.3, 5.376, 3.903], [3.655, 8.997, 0.367], [5.017, 7.205, 9.696], [10.518, 2.206, 7.507], [2.267, 3.044, 9.079], [0.872, 5.105, 6.5], [7.494, 7.831, 0.633], [10.792, 7.963, 7.236], [0.931, 4.526, 1.68], [5.211, 2.151, 3.69], [8.451, 3.221, 0.903], [3.841, 0.552, 2.181], [3.855, 0.916, 7.835], [8.778, 10.398, 6.972], [7.814, 8.027, 7.647], [7.863, 1.147, 2.854], [5.381, 9.453, 7.203], [4.835, 4.11, 8.713], [2.984, 8.486, 6.08], [10.655, 5.342, 3.811], [6.991, 5.228, 10.739], [1.366, 10.089, 1.626], [6.647, 1.425, 8.16], [8.467, 2.15, 5.944], [6.5, 10.711, 4.909], [6.018, 9.45, 2.416], [3.618, 8.696, 3.496], [3.028, 6.487, 7.776], [3.136, 4.047, 3.164], [0.299, 2.924, 4.588], [5.086, 6.666, 1.502], [2.645, 9.145, 8.655], [1.28, 0.34, 9.893], [8.244, 3.574, 8.377], [0.882, 10.514, 7.035], [4.525, 0.754, 10.379], [2.433, 2.168, 0.807], [10.466, 2.058, 2.07]], "Sn": [[3.943, 2.578, 2.101], [7.037, 5.635, 4.906], [2.787, 0.104, 0.451], [5.043, 5.288, 10.533], [2.874, 10.343, 6.829], [9.816, 3.986, 2.472], [1.543, 8.818, 3.183], [8.801, 4.518, 10.111], [2.972, 7.503, 9.769], [10.353, 9.571, 5.851], [7.147, 9.164, 6.136], [5.393, 10.778, 8.729], [3.939, 6.647, 3.192], [5.615, 8.546, 0.66], [0.553, 6.417, 1.206], [1.639, 4.429, 4.499], [8.627, 1.459, 7.864], [1.601, 7.054, 6.318], [0.492, 2.061, 9.318], [8.878, 1.297, 1.057]], "Zn": [[4.068, 2.49, 9.703], [0.363, 1.277, 3.645], [1.848, 3.966, 0.11], [7.864, 9.847, 2.983], [7.471, 6.178, 1.618], [4.588, 7.612, 6.883], [10.557, 9.393, 0.739], [9.275, 6.691, 7.415], [4.557, 3.757, 4.832], [0.691, 9.445, 8.767], [9.685, 7.112, 3.834], [6.398, 3.496, 7.733]], "Zr": [[4.735, 10.507, 3.783], [8.242, 8.236, 9.613], [7.195, 2.157, 4.393]]}}, "structure_relaxed_by_dft": {"cubic_cell_side_angstrom": 10.791, "positions_angstrom": {"In": [[2.854, 4.386, 7.651], [9.856, 3.764, 6.137]], "O": [[8.912, 10.158, 1.337], [2.181, 7.019, 2.277], [0.478, 10.334, 4.201], [0.533, 7.911, 4.773], [9.378, 1.265, 9.797], [2.952, 3.51, 5.82], [9.871, 9.228, 9.727], [8.692, 8.939, 4.73], [2.728, 6.142, 4.822], [8.17, 3.81, 3.715], [1.065, 7.479, 10.413], [9.108, 6.342, 9.31], [7.86, 6.616, 3.41], [3.309, 0.236, 5.018], [10.733, 3.851, 9.981], [6.527, 9.621, 9.901], [9.423, 5.568, 1.153], [3.017, 5.528, 10.466], [10.564, 7.991, 2.218], [6.096, 7.371, 5.644], [4.864, 3.462, 0.603], [6.307, 3.869, 5.807], [8.726, 5.525, 6.024], [5.289, 5.362, 3.91], [3.656, 8.989, 0.372], [5.019, 7.199, 9.684], [10.522, 2.207, 7.49], [2.272, 3.032, 9.068], [0.863, 5.104, 6.502], [7.494, 7.82, 0.637], [10.785, 7.967, 7.239], [0.935, 4.51, 1.681], [5.204, 2.17, 3.694], [8.428, 3.212, 0.892], [3.861, 0.558, 2.184], [3.863, 0.936, 7.82], [8.765, 10.4, 6.96], [7.81, 8.021, 7.63], [7.828, 1.132, 2.837], [5.372, 9.443, 7.203], [4.827, 4.12, 8.696], [2.968, 8.496, 6.072], [10.661, 5.36, 3.792], [6.986, 5.22, 10.715], [1.372, 10.086, 1.64], [6.643, 1.431, 8.176], [8.462, 2.138, 5.937], [6.478, 10.723, 4.927], [6.026, 9.432, 2.43], [3.621, 8.686, 3.498], [3.02, 6.485, 7.775], [3.127, 4.061, 3.153], [0.28, 2.936, 4.537], [5.083, 6.65, 1.503], [2.656, 9.148, 8.65], [1.287, 0.335, 9.89], [8.251, 3.577, 8.359], [0.876, 10.518, 7.036], [4.528, 0.754, 10.372], [2.423, 2.161, 0.835], [10.445, 2.035, 2.05]], "Sn": [[3.944, 2.586, 2.106], [7.027, 5.633, 4.908], [2.792, 0.108, 0.46], [5.04, 5.284, 10.517], [2.869, 10.354, 6.822], [9.82, 3.964, 2.477], [1.538, 8.807, 3.19], [8.8, 4.509, 10.104], [2.974, 7.505, 9.765], [10.341, 9.568, 5.853], [7.135, 9.167, 6.131], [5.388, 10.772, 8.723], [3.935, 6.634, 3.194], [5.616, 8.534, 0.67], [0.55, 6.404, 1.221], [1.634, 4.436, 4.49], [8.622, 1.462, 7.859], [1.596, 7.054, 6.319], [0.496, 2.05, 9.304], [8.846, 1.289, 1.051]], "Zn": [[4.083, 2.487, 9.673], [0.405, 1.268, 3.607], [1.854, 3.96, 0.104], [7.882, 9.811, 2.966], [7.471, 6.16, 1.616], [4.576, 7.608, 6.872], [10.562, 9.382, 0.731], [9.278, 6.674, 7.417], [4.556, 3.744, 4.853], [0.692, 9.433, 8.763], [9.661, 7.112, 3.841], [6.399, 3.498, 7.736]], "Zr": [[4.727, 10.488, 3.782], [8.231, 8.226, 9.603], [7.181, 2.147, 4.387]]}}, "run_times": ["r²SCAN response to a field in our DFT code, 4 runs (98 to 101 atoms): 27 to 32 s each on one H100."]}